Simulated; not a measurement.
{"series": "The dislocations of Rh, each in its lowest form found", "what_changes": "the dislocation", "about": "These values are gathered from the members' own records, and the series may have further members that aren't given here. A pair of members is compared in the methods that have both. The methods disagree on it if two put it in opposite orders, each by more than any stated margin, and it's otherwise too close to tell if one is within that margin. Signs are counted likewise. A percentage is null where the mean size is within the margin. Agreement between methods doesn't show that they're right.", "quantities": [{"quantity": "the excess energy in that array, in eV for each Å of line", "methods_and_checks": ["Plane-wave PAW DFT, on periodic arrays of dislocations 1 to 4 nm apart. PBEsol relaxed the structures, or RPBE those of Fe, Co and Ni, and the other methods are single points. Three cores were compared with electron micrographs, within a check that failed on semiconductors. r²SCAN makes Al's Lomer core compact, as seen. In PBEsol, Ti's prismatic edge is 7% too narrow, and the partials of Al's 60° dislocation are 24% too far apart (18–36% by other fits, with 30% allowed). Energies, bond lengths and all other cores, including every bcc one, are unchecked."], "members": [{"member": "1/2⟨110⟩ 60° dislocation", "PBEsol": 1.52, "r²SCAN": 1.451, "RPBE": 1.292}, {"member": "1/2⟨110⟩ edge dislocation", "PBEsol": 1.583, "r²SCAN": 1.508, "RPBE": 1.342}], "agreement": {"margin": 0.005, "all methods": {"on_each_member's_sign": {"agree": 2, "disagree": 0}, "on_each_pair's_order": {"agree": 1, "disagree": 0}}, "r²SCAN against PBEsol": {"on_each_member's_sign": {"agree": 2, "disagree": 0}, "on_each_pair's_order": {"agree": 1, "disagree": 0}, "mean_difference": -0.072, "mean_absolute_difference_as_percent_of_the_mean_size": 4.6, "mean_absolute_difference_in_changes_between_members_as_percent_of_their_mean_size": 9.5}, "RPBE against PBEsol": {"on_each_member's_sign": {"agree": 2, "disagree": 0}, "on_each_pair's_order": {"agree": 1, "disagree": 0}, "mean_difference": -0.234, "mean_absolute_difference_as_percent_of_the_mean_size": 15.1, "mean_absolute_difference_in_changes_between_members_as_percent_of_their_mean_size": 20.6}}}]}